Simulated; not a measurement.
{"formula": "LaGeSb", "space_group": "Cmcm", "property": "relaxed structure and formation energy", "method": {"name": "r²SCAN+rVV10", "program": "dft", "known_error": "On compounds with a large volume per atom in our tests, it missed measured formation enthalpies by 0.06 eV per atom and volumes by 1.7% on average. Its competing phases and elements may have used any of our builds. Put on one zero, their energies agreed within 0.13 meV per atom in nine of ten, but about one magnetic run in fifty ended in another state."}, "notes": ["A learned potential took the relaxation's first steps, and DFT finished it. No distortion of lower symmetry was looked for, except any that an order of spins or orbitals brings, so the crystal may be unstable against one.", "The values with spin–orbit coupling rest on a further run, with no atom moved. All the others leave it out.", "The hull is built from a list of measured and predicted phases of these elements, in the same method. Most of those were relaxed by a learned potential and then loosely by DFT, which in a few left the potential's cell as it was.", "The states at the Fermi level are averaged over about 0.1 eV.", "The formation energy is relative to double hcp La, diamond Ge and rhombohedral Sb.", "Our list of phases has no other structure of this formula, so none was compared."], "values": {"formation_energy_eV_per_atom": -0.947, "energy_above_hull_meV_per_atom": 66, "cohesive_energy_eV_per_atom": 4.64, "band_gap_eV": 0.0, "states_at_fermi_level_per_eV_per_atom": 0.29, "unenhanced_sommerfeld_coefficient_mJ_per_K2_per_mol_of_atoms": 0.69, "density_g_per_cm3": 6.83, "volume_Å3_per_atom": 27.01, "magnetic_order": "none", "formation_energy_with_spin_orbit_eV_per_atom": -0.949, "band_gap_with_spin_orbit_eV": 0.0, "states_at_fermi_level_with_spin_orbit_per_eV_per_atom": 0.29, "dimensions_of_bonding": 3, "is_polar": false, "nearest_neighbours_Å": {"Ge–Ge": 2.58, "Sb–Sb": 3.03, "La–Ge": 3.2}, "neighbours": {"La": "6 Ge (4 at 3.20 and 2 at 3.40 Å) and 4 Sb (2 at 3.37 and 2 at 3.41 Å)", "Ge": "2 Ge at 2.58 Å (106° apart) and 6 La (4 at 3.20 and 2 at 3.40 Å)", "Sb": "4 Sb at 3.03 Å and 4 La (2 at 3.37 and 2 at 3.41 Å)"}, "lowest_mixture_of_other_formulas": [{"formula": "LaSb", "space_group": "Fm-3m", "share_of_atoms": 0.667, "formation_energy_eV_per_atom": -1.52, "structure_is_from": "the Materials Project"}, {"formula": "Ge", "share_of_atoms": 0.333}], "energy_above_that_mixture_meV_per_atom": 66}, "structure": {"cell": {"a": 4.423, "b": 17.733, "c": 4.132}, "sites": [["La", "4c", 0, 0.1018, 0.25], ["Ge", "4c", 0, 0.4564, 0.25], ["Sb", "4c", 0, 0.748, 0.25]], "relaxed_in": "r²SCAN+rVV10", "before_relaxation": {"source": "a calculated one, made by putting other elements into a structure from the Materials Project or the Crystallography Open Database and relaxing it with the learned potential PET-OMat", "space_group": "Cmcm", "cell": {"a": 4.444, "b": 17.626, "c": 4.189}, "sites": [["La", "4c", 0, 0.1004, 0.25], ["Ge", "4c", 0, 0.4555, 0.25], ["Sb", "4c", 0, 0.7482, 0.25]]}}, "notes_on_the_results": {"notes": ["The relaxed crystal is itself among the listed phases, one from Alexandria.", "No lower state came from starting with parallel spins.", "Its electrons could fill whole bands, but these overlap the next by at least 1.16 eV."]}, "run_times": {"relaxation_and_ground_state": ["The learned potential PET-MAD, first guess at the structure, which DFT may not use (6 atoms): 17 s on 4 vCPUs (AMD EPYC).", "r²SCAN+rVV10 single point, 5 runs (6 atoms): from 9 s (192 k-points, spin-polarised, light settings) to 23 s (192 k-points, light settings) on 4 vCPUs, summing to 78 s.", "r²SCAN+rVV10 relaxation (6 atoms, 280 k-points, 6 steps): 15 s on 4 vCPUs (AMD EPYC 9R45).", "r²SCAN+rVV10 relaxation (6 atoms, 512 k-points, 5 steps): 4 s on one H100 GPU.", "r²SCAN+rVV10 single point with band energies (6 atoms, 270 k-points, bands at 238 k-points): 16 s on 4 vCPUs (AMD EPYC 9R45).", "r²SCAN+rVV10 single point with density of states (6 atoms, 140 k-points, 1,120-point k-mesh for the density of states): 21 s on 4 vCPUs (Intel Xeon Platinum 8375C).", "r²SCAN+rVV10+SOC single point with density of states (6 atoms, 140 k-points, 1,120-point k-mesh for the density of states): 3 s on one H100 GPU.", "Together these used 9.8 vCPU-minutes and 7 s of an H100."]}}